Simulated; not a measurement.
{"formula": "C5H5BBrF4N", "space_group": "C2/c", "property": "electric field gradients and quadrupole couplings", "method": {"name": "r²SCAN+rVV10", "program": "dft", "known_error": "In our tests on 74 crystals, 83 quadrupole couplings of various elements lay typically 10% from the measured ones, and within 25% four times in five, though small ones can be far off."}, "notes": ["The gradients are for atoms at rest. Vzz is the tensor's principal value of largest size. A coupling is the size of eQVzz/h, for the isotope's tabulated quadrupole moment Q (Stone, IAEA, INDC(NDS)-0833, 2021). A site's number counts its element's sites in the structure's order.", "Our tests had no ²H, and no ¹⁴N in a molecule. Where water or a CH₃, NH₃ or NH₄ group turns, a measured coupling is an average, and can be far smaller.", "The remaining notes are on the crystal's structure and ground state.", "In a crystal of molecules, the gap in r²SCAN+rVV10 was typically 35 to 45% narrower than by G₀W₀ in our tests."], "caution": "Some of these results are doubtful; see the notes after them.", "structure": {"cell": {"a": 5.141, "b": 22.645, "c": 7.176, "beta": 110.1}, "sites": [["C", "4e", 0, 0.1875, 0.25], ["C", "8f", 0.1316, 0.0964, 0.1446], ["C", "8f", 0.1347, 0.1572, 0.141], ["H", "4e", 0, 0.0232, 0.25], ["H", "8f", 0.2309, 0.0695, 0.0646], ["H", "8f", 0.2402, 0.1795, 0.0544], ["B", "4e", 0, 0.4311, 0.25], ["N", "4e", 0, 0.0683, 0.25], ["Br", "4e", 0, 0.2705, 0.25], ["F", "8f", 0.0008, 0.3954, 0.4091], ["F", "8f", 0.2372, 0.4672, 0.3081]], "relaxed_in": "r²SCAN+rVV10", "starting_structure": "a measured one from the Crystallography Open Database"}, "values": {"sites": {"C1": {"Vzz_1e21_V_per_m2": -3.78, "asymmetry": 0.16}, "C2": {"Vzz_1e21_V_per_m2": -3.61, "asymmetry": 0.87}, "C3": {"Vzz_1e21_V_per_m2": 2.53, "asymmetry": 0.31}, "H1": {"Vzz_1e21_V_per_m2": 3.12, "asymmetry": 0.12, "isotope": "2H", "quadrupole_coupling_size_MHz": 0.216, "highest_NQR_line_MHz": 0.168}, "H2": {"Vzz_1e21_V_per_m2": 2.79, "asymmetry": 0.05, "isotope": "2H", "quadrupole_coupling_size_MHz": 0.193, "highest_NQR_line_MHz": 0.147}, "H3": {"Vzz_1e21_V_per_m2": 2.85, "asymmetry": 0.06, "isotope": "2H", "quadrupole_coupling_size_MHz": 0.197, "highest_NQR_line_MHz": 0.151}, "B": {"Vzz_1e21_V_per_m2": 0.092, "asymmetry": 0.74, "isotope": "11B", "quadrupole_coupling_size_MHz": 0.09, "highest_NQR_line_MHz": 0.049}, "N": {"Vzz_1e21_V_per_m2": 1.93, "asymmetry": 0.57, "isotope": "14N", "quadrupole_coupling_size_MHz": 0.956, "highest_NQR_line_MHz": 0.853}, "Br": {"Vzz_1e21_V_per_m2": 76.4, "asymmetry": 0.13, "Vzz_axis": "along b (towards a neighbouring C)", "isotope": "79Br", "quadrupole_coupling_size_MHz": 570, "highest_NQR_line_MHz": 286}, "F1": {"Vzz_1e21_V_per_m2": 14.2, "asymmetry": 0.03}, "F2": {"Vzz_1e21_V_per_m2": 14.6, "asymmetry": 0.03}}}, "ground_state": {"method": "r²SCAN+rVV10", "program": "dft", "energy_above_hull_meV_per_atom": 174, "magnetic_order": "none"}, "notes_on_the_results": {"notes": ["By Löwdin's projections, Br's p orbital along the axis of Vzz holds 1.15 electrons, and the two across it 1.93 each on average. These counts move charge from anions to cations, so they compare only between sites with like neighbours, and to about 0.03 electron. In our tests such counts followed large changes of a gradient, but not always those of about 10%.", "Where the asymmetry is near 1, Vzz's sign and axis say little.", "The remaining notes are on the crystal's structure and ground state.", "Its volume ends 7% smaller than in the measured structure from which it began. The calculation leaves out thermal and zero-point expansion."]}, "run_times": {"this_property": ["r²SCAN+rVV10 single point with electric field gradients (34 atoms, 135 k-points): 8 s on 16 vCPUs (AMD EPYC).", "r²SCAN+rVV10 single point (34 atoms, 135 k-points): 18 s on 16 vCPUs (AMD EPYC).", "Together these used 6.9 vCPU-minutes."]}}